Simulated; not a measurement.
{"formula": "CuCrO2", "space_group": "R-3m", "property": "the elastic constants, and the bulk, shear and Young's moduli", "method": {"name": "small strains, starting from the crystal as relaxed in PBE", "program": "our DFT code", "run_in": "PBE", "as_run": ["Our DFT code strained the relaxed crystal, in PBE."], "by_quantity": ["bulk modulus: PBE, Hill's mean"], "in_general": "The cell is strained slightly along each independent direction, its atoms are relaxed, and the elastic constants are read from the stresses, in the ground state's own method and magnetic order. The moduli are Hill's means for a dense polycrystal at 0 K. They say how a perfect crystal gives at first, and nothing of when it yields or breaks. Our DFT code, VASP or ABINIT gives the forces and stresses, and our own scripts fit the constants to them. Outside our DFT code they also relax the atoms, and they correct VASP's stress for its cutoff."}, "notes": ["Our DFT code strained the relaxed crystal, in PBE."], "structure": {"cell": {"a": 2.97, "c": 17.324}, "sites": [["Cu", "3a", 0, 0, 0], ["Cr", "3b", 0, 0, 0.5], ["O", "6c", 0, 0, 0.1073]], "relaxed_in": "PBE", "starting_structure": "a measured one from the Crystallography Open Database"}, "values": {"bulk_modulus_in_GPa": 150, "shear_modulus_in_GPa": 52, "Young's_modulus_in_GPa": 140}, "notes_on_the_results": {"notes": ["Elastic constants in GPa (atoms relaxed under strains of about 1%, x along a and y in the plane of a and b, averaged over magnetic domains): C₁₁ = 194, C₁₂ = 71.9, C₁₃ = 135, C₃₃ = 442, C₄₄ = 32.8, C₁₄ = −4.7.", "A polycrystal, by Hill's mean: bulk modulus 150 GPa, shear modulus 52.2 GPa, Young's modulus 140 GPa, Poisson's ratio 0.34."]}, "run_times": {"this_calculation": ["Our DFT code, PBE relaxation in a fixed cell for the elastic constants, 9 runs (16 atoms, 120 k-points, spin-polarised): from 12 s (1 step) to 67 s (4 steps) on 16 vCPUs, summing to 5.0 min."]}}